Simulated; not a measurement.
{"material": "amorphous Al₄₇Si₃₅Ba₁₈ oxide", "nominal_atomic_percent": {"Al": 18.18, "Ba": 6.96, "O": 61.32, "Si": 13.54}, "how_its_cells_were_made": "The learned potential PET-MAD-S 1.6 cooled 6 melts of about 100 atoms (starting temperature 4000 to 4400 K) at 89 to 96 K/ps, with its pressure corrected to DFT's, to 45% of their starting temperature, and then to 300 K in a few ps. VASP, in r²SCAN+rVV10 without spin, then relaxed each glass's atoms and volume at 0 K. Springs kept the hot anions from pairing. So fast a quench leaves more disorder than a real glass has, and the composition may really crystallise or unmix.", "cell": "Number 6 of 6. One cell's values scatter about the glass's.", "atoms_in_the_cell": {"Al": 18, "Ba": 7, "O": 62, "Si": 14}, "structure": {"method": "A learned potential's quench, last relaxed in r²SCAN+rVV10 by our DFT code.", "cubic_cell_side_angstrom": 11.513, "positions_angstrom": {"Al": [[4.63, 0.48, 1.85], [9.75, 11.2, 8.72], [11.31, 1.11, 1.84], [10.13, 10.26, 1.62], [1.13, 4.25, 4.53], [1.56, 0.05, 8.93], [4.87, 8.23, 0.64], [3.5, 5.84, 3.81], [9.27, 9.0, 10.96], [10.76, 6.75, 8.29], [9.09, 5.45, 9.85], [1.81, 10.73, 2.79], [2.51, 0.61, 0.24], [0.7, 4.05, 7.39], [5.42, 9.6, 3.6], [7.66, 5.69, 7.13], [6.03, 7.59, 5.31], [4.73, 2.76, 11.28]], "Ba": [[3.66, 11.34, 5.87], [0.09, 6.33, 0.85], [11.08, 0.95, 5.35], [4.39, 4.62, 6.35], [0.28, 7.42, 4.98], [8.22, 2.53, 0.44], [7.05, 8.97, 8.45]], "O": [[2.21, 5.53, 5.0], [8.91, 6.33, 8.23], [8.59, 11.26, 7.35], [6.81, 3.61, 5.37], [2.0, 9.03, 3.13], [6.38, 0.34, 1.28], [5.47, 9.28, 5.31], [5.77, 9.6, 0.04], [6.29, 2.38, 3.25], [2.35, 4.04, 8.01], [1.47, 1.62, 1.4], [4.57, 8.45, 2.48], [5.86, 6.85, 0.35], [7.43, 7.81, 4.22], [9.24, 2.27, 7.14], [11.4, 2.93, 8.47], [0.1, 10.95, 2.49], [6.18, 2.84, 10.23], [9.02, 3.62, 3.83], [7.43, 1.12, 5.43], [11.39, 8.33, 7.72], [4.62, 2.89, 8.21], [6.48, 7.0, 6.91], [9.44, 9.25, 2.99], [10.2, 4.15, 1.39], [5.53, 3.64, 1.08], [6.92, 4.87, 3.08], [1.4, 0.08, 10.6], [2.51, 1.39, 8.35], [3.26, 3.2, 10.39], [2.99, 10.98, 1.51], [9.32, 9.71, 9.4], [8.16, 7.3, 1.69], [8.08, 5.38, 11.29], [11.42, 11.11, 8.07], [11.26, 4.97, 3.67], [10.63, 8.93, 0.51], [0.68, 3.23, 5.84], [9.62, 1.22, 9.52], [9.1, 3.74, 9.48], [9.9, 0.5, 1.09], [10.96, 2.27, 3.11], [3.1, 8.15, 0.56], [4.2, 1.1, 0.08], [4.66, 6.71, 4.75], [4.41, 4.41, 3.45], [6.85, 1.67, 7.99], [1.92, 3.41, 3.29], [8.36, 10.13, 0.5], [0.04, 5.66, 7.21], [2.54, 6.6, 2.55], [2.09, 10.08, 8.07], [10.67, 6.28, 9.99], [1.98, 0.7, 3.83], [0.7, 9.95, 5.79], [6.75, 4.41, 8.01], [6.88, 9.55, 2.47], [8.04, 7.79, 10.64], [8.34, 5.56, 5.51], [3.89, 1.96, 2.43], [4.76, 11.14, 3.42], [4.84, 1.94, 5.53]], "Si": [[3.09, 2.85, 8.82], [7.81, 4.51, 4.41], [0.65, 9.72, 7.37], [8.07, 8.41, 2.9], [5.66, 3.82, 2.67], [7.46, 6.77, 0.29], [10.37, 3.8, 2.93], [9.87, 2.59, 8.69], [6.85, 10.37, 0.97], [6.19, 3.02, 8.64], [2.95, 8.12, 2.18], [2.37, 1.99, 2.83], [6.25, 2.14, 4.86], [7.99, 1.21, 6.96]]}}, "density": {"method": "The volume that VASP's r²SCAN+rVV10 gave after the learned potential's quench.", "known_error": "It was 4% from the measured density (root mean square) in 45 oxide glasses and dense films.", "g_per_cm3": 3.08}, "thermal_conductivity": {"method": "Calculated by the harmonic theory of Allen and Feldman, in r²SCAN+rVV10 without spin, by our plane-wave PAW DFT code. That relaxed the cell's atoms again at its volume, to 0.003 eV/Å, and found its force constants by perturbation theory, at 500 eV and Γ. They were interpolated to 4×4×4 wavevectors, with the long-ranged forces of the Born charges. A mode's diffusivity sums its couplings to the others by the heat flux, and we gave that sum's delta function a Gaussian's standard deviation of 1.4 meV, which is four spacings of the lower half of the modes. The modes have Bose–Einstein statistics, and the structure is frozen at every temperature. Anharmonicity, the long free paths of sound waves, any electrons' heat and a film's interfaces are left out.", "known_error": "It usually reads low, and it failed its check on films. For about 55 bulk oxide glasses at room temperature, it gave a median 0.8 of the measured value, and 0.65 to 1.1 for eight in ten. About a quarter of those were measured as diffusivities, which we multiplied by our own heat capacities. For 19 oxide and nitride films the median was 0.8 too, but that range was 0.5 to 1.6, and it predicted the changes between one laboratory's films no better than assuming none. In–Zn and In–Ga–Zn oxides read 0.45 to 0.75, and no oxide of Hf or Zr could be checked. Other temperatures are nearly unchecked, and the cold values can be much lower still, as Si₃N₄'s was at 100 K.", "at_300_k_w_per_m_k": 0.661, "along_x_y_and_z_at_300_k_w_per_m_k": [0.742, 0.657, 0.584], "by_temperature_w_per_m_k": {"100 K": 0.32, "150 K": 0.449, "200 K": 0.542, "250 K": 0.61, "300 K": 0.661, "400 K": 0.729, "500 K": 0.77, "600 K": 0.796}}, "dielectric_response": {"method": "Perturbation theory in r²SCAN+rVV10 by our DFT code, on a shifted 2×2×2 mesh, with the ions' part from the harmonic modes at Γ. One soft mode can dominate that part in a cell.", "known_error": "These weren't themselves checked against measurements. In 356 oxide cells both constants were a median 2% above those of a method in VASP, whose static constant erred by about 25% against measured oxides. That one was 1.6 to 1.8 times too high for five of nine films with much La or Zr, and only 0.4 to 0.6 of the four highest measured constants, those of Nb₂O₅, SrTa₂O₆, LaLuO₃ and a bismuth borate.", "electronic_dielectric_constant": 2.47, "static_dielectric_constant": 6.98, "mean_born_charges_e": {"Al": 2.56, "Ba": 2.59, "O": -1.71, "Si": 2.99}}, "run_times": ["r²SCAN+rVV10 relaxation, perturbation theory with a field and Allen–Feldman sums in our DFT code (101 atoms): 514 s on 16 vCPUs (AMD EPYC)."]}